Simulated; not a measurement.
{"formula": "Mn7SiO12", "space_group": "I4_1/acd", "property": "relaxed structure and ground state", "method": {"name": "LDA", "program": "dft", "in_general": "The crystal is relaxed with density functional theory in a plane-wave PAW code, using LDA, the local density approximation, with spin. DFT starts from a learned potential's guess (PET-MAD or PET-OMat) where that lies near the starting structure, and from the starting structure too where the guess goes far. A few collinear magnetic orders are tried wherever a moment survives, and the relaxation keeps the starting symmetry unless such an order lowers it. All this is at 0 K, for perfectly ordered crystals, without zero-point energy, spin–orbit coupling, a Hubbard U or long-range dispersion forces.", "caveats": ["The ground state's runs didn't search the filling of the open d or f shell, so a state of lower energy, perhaps with a gap, may have been missed.", "Its PAW files were made for PBE, and in tests two programs' LDA formation energies typically differed by 0.01 eV per atom, and by 0.02 in oxides."]}, "values": {"volume_Å3_per_atom": 9.74, "density_g_per_cm3": 5.16, "formation_energy_eV_per_atom": -1.922, "band_gap_eV": 0.0, "magnetic_order": "ferrimagnetic", "net_spin_moment_μB_per_formula_unit": 3.41, "largest_atomic_spin_moment_μB": 3.49}, "structure": {"origin_choice": 2, "cell": {"a": 9.246, "c": 18.225}, "sites": [["Mn", "8b", 0, 0.25, 0.125], ["Mn", "16c", 0, 0, 0], ["Mn", "16e", 0.0418, 0, 0.25], ["Mn", "16f", 0.2263, 0.4763, 0.125], ["Si", "8a", 0, 0.25, 0.375], ["O", "32g", 0.073, 0.1273, 0.926], ["O", "32g", 0.0905, 0.1073, 0.694], ["O", "32g", 0.1518, 0.0604, 0.0563]], "relaxed_in": "LDA", "starting_structure": "a measured one from the Crystallography Open Database", "before_relaxation": {"space_group": "I4_1/acd", "origin_choice": 2, "cell": {"a": 9.427, "c": 18.695}, "sites": [["Mn", "8b", 0, 0.25, 0.125], ["Mn", "16c", 0, 0, 0], ["Mn", "16e", 0.0337, 0, 0.25], ["Mn", "16f", 0.2326, 0.4826, 0.125], ["Si", "8a", 0, 0.25, 0.375], ["O", "32g", 0.078, 0.134, 0.9254], ["O", "32g", 0.105, 0.1003, 0.6961], ["O", "32g", 0.1452, 0.0734, 0.0568]]}}, "measured": ["Measured at an unlisted temperature: a = 9.427 Å and c = 18.695 Å (Miletich et al., Physics and Chemistry of Minerals, 1998; COD 9006542). The relaxed volume is 6.2% smaller. In the measured cell, the relaxed fractional coordinates put every atom within 0.16 Å of its measured place."], "notes_on_the_results": {"notes": ["Relaxed Mn₇SiO₁₂: space group I4_1/acd, 80 atoms in the primitive cell, 9.74 Å³ per atom, 5.16 g/cm³", "Neighbours: Mn1 has 8 O (4 at 2.01 and 4 at 2.57 Å). Mn2 and Mn4 have 6 O (4 at 1.83 to 1.94 and 2 at 2.20 to 2.23 Å) [MnO₆ octahedron, uneven bonds, angles 81 to 100°]. Mn3 has 6 O (2 at 1.88, 2 at 1.94 and 2 at 2.25 Å). Si has 4 O at 1.61 Å [SiO₄ tetrahedron]. O1 has 1 Si at 1.61 Å and 3 Mn (1 at 1.91, 1 at 2.20 and 1 at 2.25 Å). O2 has 4 Mn at 1.88 to 2.23 Å. O3 has 4 Mn (3 at 1.83 to 1.94 and 1 at 2.57 Å). The shortest Mn–Mn distance is 2.96 Å and Mn–Si 3.25 Å.", "Formation energy: −1.922 eV per atom, from α-Mn (space group I-43m), Si (space group Fd-3m) and O₂ molecules.", "Magnetism: undecided, since the lowest states are too close to rank with confidence. One has a net moment of 0.8 μB per formula unit, and the results here are for another, which is ferrimagnetic, with a net moment of 3.41 μB per formula unit (μ₀M = 0.204 T). Spins are opposed in all of the Mn1–Mn4 pairs at 2.96 Å and in all of the Mn2–Mn3 pairs at 3.01 Å. The moments within atomic spheres, whose radii are about 0.4 of each atom's shortest bond and so grow with it, are Mn1 −3.49, Mn2 −2.79, Mn3 2.93, Mn4 2.92, O1 0.07 μB.", "This is the lowest state found from 86 collinear starts. On the structure relaxed from parallel spins, rougher runs with fewer k-points give the states these energies in meV per Mn, by the share of pairs that are opposed: this order (all of Mn1–Mn4 at 3.03 Å, all of Mn2–Mn3 at 3.05 Å, all of Mn2–Mn4 at 3.15 Å and all at 3.41 Å), −65; 3/4 of Mn1–Mn4 at 3.03 Å, none of Mn2–Mn3 at 3.05 Å, 3/4 of Mn2–Mn4 at 3.15 Å and 3/4 at 3.41 Å, −64; all of Mn1–Mn4 at 3.03 Å, none of Mn2–Mn3 at 3.05 Å, half of Mn2–Mn4 at 3.15 Å and half at 3.41 Å, −63; parallel, 0. With each relaxed and with the full k-points, this state lies 91 meV per Mn below parallel spins. The list leaves out further states, from −62 up.", "Band gap (LDA): none, so it is a metal. The density of states at the Fermi level, averaged over about 0.1 eV, is 0.34 per eV per atom. Its spin polarisation is 14%, in favour of the minority spin. It isn't a half-metal: the majority spin has a gap of 0.21 eV, but the Fermi level lies 0.19 eV above it."]}, "run_times": {"this_calculation": ["The learned potential PET-OMat, first guess at the structure, which DFT may not use (80 atoms): 14 s on 4 vCPUs (AMD EPYC).", "LDA single point, 90 runs (spin-polarised): from 11 s to 79 s (both of those: 80 atoms, 16 k-points, light settings) on 16 vCPUs, summing to 58 min.", "LDA relaxation, 8 runs (spin-polarised): from 1.9 min (80 atoms, 75 k-points, 7 steps) to 14 min (160 atoms, 32 k-points, 9 steps) on 16 vCPUs, summing to 47 min.", "LDA single point with band energies, 2 runs (80 atoms, 147 k-points, spin-polarised): 71 s (bands at 3 k-points) and 3.0 min (bands at 49 k-points) on 16 vCPUs.", "Together these used 29 vCPU-hours."]}}